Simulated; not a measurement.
{"formula": "C12H18CdN10O10P2", "space_group": "P-1", "property": "Bader charges", "method": {"name": "r²SCAN+rVV10, with Bader's analysis of the density", "program": "our DFT code", "known_error": "In our tests on over 100 crystals, our DFT code's and VASP's mean charges of an element differed by 0.01 e in the median, and by about 0.3 e at most, in perchlorates, where our DFT code's match a calculation with all the electrons."}, "notes": ["Sites are numbered by element in the order of the structure's list, and are given only where an element's atoms differ by 0.05 e or more.", "A Bader charge is not an oxidation state: in a salt it's usually smaller, and in an alloy it also counts how the atoms share the space.", "Our own script averages the atoms' charges, and gives any maximum of the density on a bond between two like atoms of a non-metal or metalloid to those atoms.", "The remaining notes are on the crystal's structure and ground state.", "In a crystal of molecules, the gap in r²SCAN+rVV10 was typically 35 to 45% narrower than by G₀W₀ in our tests."], "values": {"mean_charges_e": {"Cd": 1.41, "C": 0.35, "P": 3.87, "O": -1.46, "N": -0.62, "H": 0.42}, "charges_of_unlike_sites_e": {"C1": 0.05, "C2": 1.01, "C3": 0.47, "C4": 0.01, "C5": 0.03, "C6": 0.5, "O1": -1.25, "O2": -1.54, "O3": -1.53, "O4": -1.48, "O5": -1.49, "N1": -0.2, "N2": -0.67, "N3": -0.13, "N4": -0.75, "N5": -1.37, "H1": 0.64, "H2": 0.13, "H3": 0.63, "H4": 0.18, "H5": 0.55, "H6": 0.66, "H7": 0.12, "H8": 0.68, "H9": 0.19}, "mean_basin_volumes_Å3": {"Cd": 14.7, "C": 9.4, "P": 2.9, "O": 17.6, "N": 13.6, "H": 3.4}}, "structure": {"cell": {"a": 6.809, "b": 9.15, "c": 9.431, "alpha": 100.31, "beta": 106.43, "gamma": 107.89}, "sites": [["Cd", "1a", 0, 0, 0], ["C", "2i", 0.2165, 0.6687, 0.3921], ["C", "2i", 0.2176, 0.4042, 0.4099], ["C", "2i", 0.2457, 0.8231, 0.461], ["C", "2i", 0.2494, 0.5675, 0.4836], ["C", "2i", 0.3108, 0.6261, 0.6437], ["C", "2i", 0.3398, 0.7825, 0.7075], ["P", "2i", 0.379, 0.249, 0.8884], ["O", "2i", 0.1387, 0.8283, 0.1087], ["O", "2i", 0.2489, 0.3564, 0.8907], ["O", "2i", 0.3031, 0.0991, 0.935], ["O", "2i", 0.3771, 0.1931, 0.7185], ["O", "2i", 0.369, 0.6531, 0.0076], ["N", "2i", 0.146, 0.194, 0.2387], ["N", "2i", 0.1588, 0.3438, 0.2573], ["N", "2i", 0.1941, 0.162, 0.3725], ["N", "2i", 0.24, 0.2932, 0.4824], ["N", "2i", 0.3063, 0.8753, 0.6153], ["H", "2i", 0.0006, 0.7482, 0.1057], ["H", "2i", 0.1703, 0.6266, 0.2684], ["H", "2i", 0.201, 0.767, 0.0518], ["H", "2i", 0.2228, 0.9085, 0.3981], ["H", "2i", 0.3292, 0.9932, 0.6634], ["H", "2i", 0.3254, 0.2505, 0.6413], ["H", "2i", 0.3354, 0.5512, 0.7184], ["H", "2i", 0.323, 0.5318, 0.967], ["H", "2i", 0.3912, 0.8377, 0.8303]], "relaxed_in": "r²SCAN+rVV10", "starting_structure": "a measured one from the Crystallography Open Database"}, "ground_state": {"method": "r²SCAN+rVV10", "program": "our DFT code", "energy_above_hull_meV_per_atom": 193, "magnetic_order": "none"}, "run_times": {"this_property": ["Our DFT code, r²SCAN+rVV10 single point with Bader charges (53 atoms, 96 k-points): 53 s on 16 vCPUs (Intel Xeon)."]}}